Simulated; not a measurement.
{"formula": "PrCu3Fe4O12", "space_group": "Im-3", "property": "lattice thermal conductivity", "of": {"temperature_K": 600}, "method": {"name": "the phonons' Boltzmann equation with three-phonon, four-phonon and isotope scattering but none by spins, and wave-like tunnelling between branches, on forces from r²SCAN+U", "program": "Our DFT code, phono3py 4.13 and FourPhonon 1.3, with our own scripts for the force constants and the isotopes' scattering", "known_error": "In our test of r²SCAN near 300 K on 44 crystals that are bonded in three dimensions, it lay typically 13% above single crystals' measured values and 50% above polycrystals', and one in ten was off by a factor of 2. None of those was a metal or a magnet, or held hydrogen. Our tests used an earlier version of our scripts."}, "notes": ["The conductivity is a mean over directions, for the perfect lattice as it is at 0 K, whether or not that survives to this temperature.", "The force constants were fitted to the forces in 26 randomly displaced supercells, with Born charges found by perturbation theory in our DFT code with PBEsol+U, on the crystal as relaxed in that, with a U of 3.5 eV on Fe.", "The forces are those of the antiferromagnetic state that was calculated, at 0 K. Heat that the spins carry is left out, and so is their scattering of phonons. That scattering would lower the lattice's part, above all where the spins are disordered. In our test at 300 K, MnF₂, MnO and MnTe, and NiO and Fe₂O₃ with a U, came out at 0.7 to 1.4 times their measured conductivities, but Cr₂O₃ at 3.4 times.", "The strongest bonds set the cubic forces' share, which says little of a loosely held atom.", "The carriers' medians are weighted by the heat that each mode carries, and that of the free path needn't be the product of the other two. These medians follow whichever modes still carry the heat, so more scattering can raise them.", "Branches are counted from the lowest at each wavevector.", "The phonons' mesh has 343 wavevectors, and a listed mode's share of the heat is that of all its equivalent wavevectors together. The modes nearest Γ also stand for the longer waves that the mesh misses, so their shares, and those of the lowest frequencies, depend on the mesh.", "Tunnelling between branches is in the conductivity, and is left out of the shares of the heat and of the medians.", "The 4f levels of Pr, which scatter phonons and hold heat in a real crystal, are left out.", "The heat capacity and the diffusivity too are the vibrations' alone.", "Wavevectors q are in the reciprocal axes of the conventional cell.", "Our tests of these vibrations against measurement had no crystal with a partly filled 4f shell in the core.", "The remaining notes are on the crystal's structure and ground state.", "The measured crystal that matches it was made under high pressure, and may be only metastable at normal pressure.", "Pr is calculated as trivalent, with its 4f electrons held in the core, so their moment and levels are left out. Its PAW file is pslibrary's, regenerated with an added f projector that was set by agreement with VASP.", "Pr's filled 4f level can really lie above the anions' bands, and narrow the gap greatly.", "In our tests on oxides, the gap in r²SCAN with a U missed measured ones by 0.5 eV on average, and was about as often too wide as too narrow.", "r²SCAN+U can choose the wrong magnetic order, or give one to a crystal that really has none."], "values": {"conductivity_W_per_m_K": 5.7, "isotopically_pure_conductivity_W_per_m_K": 5.7, "conductivity_in_100_nm_grains_W_per_m_K": 3.9, "frequency_below_which_heat_is_carried_in_100_nm_grains_cm-1": {"50%": 84, "90%": 250}, "percent_of_heat_by_the_lowest_three_branches_in_100_nm_grains": 69, "lattice_thermal_diffusivity_mm2_per_s": 1.5, "isochoric_heat_capacity_MJ_per_m3_K": 3.78, "heat_carriers": {"median_free_path_nm": 37, "median_speed_km_per_s": 3.8, "median_lifetime_ps": 10, "percent_of_heat_capacity_that_carries_half_the_heat": 0.31}, "frequency_below_which_heat_is_carried_cm-1": {"50%": 66, "90%": 206}, "percent_of_heat_by_frequency_cm-1": {"0 to 50": 22, "50 to 100": 52, "100 to 150": 9, "150 to 200": 7, "200 to 250": 4, "250 to 300": 2, "over 300": 5}, "percent_of_heat_by_branch": {"1": 16, "2": 40, "3": 24, "4": 1, "5": 0, "6": 1, "7 to 60": 18}, "modes_that_carry_the_most_heat": [{"branch": 3, "at": "q = (1/7, 1/7, 0)", "equivalent_wavevectors": 12, "frequency_cm-1": 67, "speed_km_per_s": 7.1, "lifetime_ps": 14, "percent_of_heat": 18.7}, {"branch": 2, "at": "q = (1/7, 1/7, 0)", "equivalent_wavevectors": 12, "frequency_cm-1": 37, "speed_km_per_s": 4.0, "lifetime_ps": 42, "percent_of_heat": 17.3}, {"branch": 2, "at": "q = (2/7, 1/7, 1/7)", "equivalent_wavevectors": 24, "frequency_cm-1": 63, "speed_km_per_s": 3.8, "lifetime_ps": 8.9, "percent_of_heat": 4.8}, {"branch": 2, "at": "q = (2/7, 0, 0)", "equivalent_wavevectors": 6, "frequency_cm-1": 52, "speed_km_per_s": 4.0, "lifetime_ps": 26, "percent_of_heat": 4.4}, {"branch": 1, "at": "q = (1/7, 1/7, 0)", "equivalent_wavevectors": 12, "frequency_cm-1": 37, "speed_km_per_s": 3.9, "lifetime_ps": 11, "percent_of_heat": 4.4}, {"branch": 1, "at": "q = (2/7, 0, 0)", "equivalent_wavevectors": 6, "frequency_cm-1": 51, "speed_km_per_s": 3.9, "lifetime_ps": 23, "percent_of_heat": 3.6}, {"branch": 2, "at": "q = (2/7, 2/7, 0)", "equivalent_wavevectors": 12, "frequency_cm-1": 72, "speed_km_per_s": 3.6, "lifetime_ps": 13, "percent_of_heat": 3.0}, {"branch": 3, "at": "q = (2/7, 1/7, 1/7)", "equivalent_wavevectors": 24, "frequency_cm-1": 109, "speed_km_per_s": 4.8, "lifetime_ps": 3.2, "percent_of_heat": 2.8}], "heat_capacity_weighted_anharmonic_linewidth_percent_of_frequency": 3.2, "cubic_forces_at_classical_thermal_displacements_percent_of_harmonic": 20, "four_phonon_percent_of_heat_carrying_phonons_scattering": 6, "tunnelling_percent_of_conductivity": 12}, "structure": {"cell": {"a": 7.412}, "sites": [["Pr", "2a", 0, 0, 0], ["Cu", "6b", 0, 0.5, 0.5], ["Fe", "8c", 0.25, 0.25, 0.25], ["O", "24g", 0, 0.1667, 0.312]], "relaxed_in": "r²SCAN+U (U = 2.5 eV on Fe)", "starting_structure": "a measured one from the Crystallography Open Database"}, "ground_state": {"method": "r²SCAN+U", "program": "our DFT code", "energy_above_hull_meV_per_atom": 0, "magnetic_order_without_4f_moments": "antiferromagnetic"}, "notes_on_the_results": {"notes": ["The isotopes' scattering is by Tamura's formula, with each atom's density of modes from our own sum over 16,666 wavevectors, in place of phono3py's widths. The Boltzmann equation's time includes two further solutions that were made as checks.", "The conductivity may not be converged, since the mesh of phonons has only 343 wavevectors.", "The conductivity would be 6% higher without four-phonon scattering, and 1% higher in the relaxation-time approximation.", "Our own correction for the longest sound waves, which phono3py's mesh samples poorly, gives 18% of the conductivity.", "The grains' walls are taken to scatter every phonon. The conductivity in grains includes 0.69 W/(m K) of tunnelling, which was calculated again with the walls' scattering added to the modes' widths.", "Tunnelling isn't calculated again for the mean values without four-phonon scattering and with one isotope of each element, but is held at 0.69 W/(m K).", "By the fitted force constants, the lowest optical mode at Γ is 115 cm⁻¹, with 63% of its kinetic energy on Pr, 20% on Fe and 12% on Cu; and the lowest mode of the waves that double the cell, at N, is 91 cm⁻¹, moving the atoms mostly across the wavevector, with 70% of its kinetic energy on Pr and 17% on Fe. A mode can be low because its atoms are heavy, so these shares needn't show which atom is held most loosely.", "A separate calculation of its harmonic spectrum, by frozen waves, found no imaginary mode at its own wavevectors."]}, "run_times": {"this_property": ["Drawing of randomly displaced supercells: 2 s on 4 vCPUs (AMD EPYC).", "Our DFT code, r²SCAN+U single point, 30 runs (spin-polarised): from 53 s (120 atoms, 6 k-points) to 6.6 min (200 atoms, 12 k-points) on 16 vCPUs, summing to 61 min.", "Our DFT code, PBEsol+U single point (40 atoms, 3×3×3 k-mesh, spin-polarised): 20 s on 4 vCPUs (AMD EPYC).", "Our DFT code, PBEsol+U single point, 2 runs (40 atoms, spin-polarised): 24 s (5×5×5 k-mesh) and 37 s (128 k-points) on 16 vCPUs (AMD EPYC).", "Our DFT code, PBEsol+U relaxation (40 atoms, 54 k-points, spin-polarised, 5 steps): 49 s on 16 vCPUs (AMD EPYC).", "Our DFT code, PBEsol+U single point with band energies, 2 runs (40 atoms, 5×5×5 k-mesh, spin-polarised): 25 s (bands at 12 k-points) and 31 s (bands at 32 k-points) on 16 vCPUs (AMD EPYC).", "Our DFT code, PBEsol+U DFPT permittivity and Born charges with their ground state (40 atoms, 5×5×5 k-mesh, 8×8×8 k-mesh for the field's response in a reduced basis, spin-polarised): 6.3 min on 32 vCPUs (AMD EPYC).", "phono3py and FourPhonon, phonon Boltzmann transport with three-phonon scattering and randomly sampled four-phonon processes, after a fit of force constants to given forces (20 atoms, 343 three-phonon q-points): 3.1 min on 16 vCPUs (Intel Xeon).", "Together these used 21 vCPU-hours."]}}